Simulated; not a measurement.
{"formula": "BaMgB2O5", "space_group": "C2", "property": "refractive index and optical absorption", "method": {"name": "r²SCAN by independent particles, moved to HSE06's gap, without excitons, local fields, phonons or spin–orbit coupling", "program": "our DFT code", "known_error": "In our tests on 54 crystals with direct gaps over 1.2 eV, it missed the refractive index measured below the gap by 3% on average, while Abbe numbers were about a quarter too high, and absorption near the edge was often only half the measured."}, "notes": ["The onsets share the error of HSE06's gap. In our tests on 19 crystals other than halides to which it gave over 6 eV, HSE06 missed the measured gap, mostly an edge of absorption, by 0.65 eV on average, and was usually too narrow.", "The remaining notes are on the crystal's structure and ground state.", "The gap in r²SCAN is typically 20 to 30% too narrow, by our tests."], "values": {"refractive_index_at_long_wavelengths": 1.63, "electronic_permittivity": 2.66, "refractive_index_at_589_nm": 1.64, "refractive_index_at_589_nm_by_polarisation": {"at 39° from c": 1.6, "along b": 1.66, "at 31° from a": 1.67}, "birefringence_at_long_wavelengths": 0.065, "birefringence_at_589_nm": 0.068, "abbe_number": 66, "onset_of_direct_absorption_at_1_per_μm_eV": 6.66, "onset_above_band_gap_eV": 0.49, "onset_of_direct_absorption_at_10_per_μm_eV": 8.03, "direct_absorption_at_589_nm_per_μm": 0, "efficiency_of_an_ideal_solar_cell_0.5_μm_thick_by_direct_absorption_percent": 0.0}, "structure": {"cell": {"a": 6.405, "b": 9.217, "c": 4.037, "beta": 97.75}, "sites": [["Ba", "2a", 0, 0, 0], ["Mg", "2b", 0, 0.4032, 0.5], ["B", "4c", 0.1725, 0.6931, 0.3741], ["O", "2b", 0, 0.7618, 0.5], ["O", "4c", 0.1979, 0.2793, 0.7798], ["O", "4c", 0.2067, 0.5485, 0.4127]], "relaxed_in": "r²SCAN", "starting_structure": "a calculated one, made by putting other elements into a structure from the Materials Project or the Crystallography Open Database and relaxing it with the learned potential PET-OMat"}, "ground_state": {"method": "r²SCAN", "program": "our DFT code", "energy_above_hull_meV_per_atom": 25, "magnetic_order": "none"}, "repeats": [{"of": "an absorption spectrum", "report": ["Optical spectrum by independent particles, in VASP with r²SCAN, on the structure that r²SCAN relaxed in our DFT code, without excitons, local fields, phonons or spin–orbit coupling. It takes from our DFT code what the highest bands add to ε₁. VASP's own direct gap at our DFT code's k-point is 5.36 eV, against 5.37 in our DFT code. VASP's spectrum is moved to the first run's gaps in HSE06, which weren't repeated here. VASP's usual k-meshes left some of the spectrum's values unsettled, so they are all from a denser run.", "It gives: Kane energy of the transition across the least direct gap, 0.68 eV; photon energy at which absorption reaches 1 per μm, 6.70 eV; height of the onset of absorption above the band gap, 0.53 eV; absorption coefficient at 589 nm, 0.00 per μm; birefringence at 589 nm, 0.068; Abbe number, 67.1; long-wave birefringence by independent particles, 0.065; limiting solar efficiency of a film 500 nm thick, 0.0%.", "What follows moves so much on a coarser k-mesh that VASP's result doesn't count as converged, and so it is set aside: spread of the onset of absorption between polarisations, 0.69 eV (0.64 eV on the coarser); refractive index at 589 nm, 1.65 (1.64 on the coarser); electronic permittivity by independent particles, 2.69 (2.65 on the coarser)."]}], "notes_on_the_results": {"notes": ["Every transition is moved up by 1.16 eV, which makes the least direct gap 6.52 eV, as in HSE06. The band gap in HSE06 is 6.17 eV, and without phonons nothing is absorbed between the two.", "The transition across r²SCAN's least direct gap, at Γ, is weak: its Kane energy 2|p|²/m is 0.68 eV, as a mean over polarisations. The first transition at that point whose mean Kane energy is 1 eV or more lies 0.18 eV higher.", "Some polarisation reaches 1 per μm at 6.56 eV, and at 7.30 eV all of them do, a spread of 0.74 eV. The first polarisation lies along b and the last at 37° from c, 90° apart.", "Up to 14 eV, the mean ε₂, smoothed by 0.1 eV, has peaks of 3.1 at 9.7 eV and 3.1 at 11.5 eV.", "The remaining notes are on the crystal's structure and ground state.", "The crystal lies 25 meV per atom above another structure of this formula, one built by analogy with a form of SrMgB₂O₅, in space group P2_1/c."]}, "run_times": {"this_property": ["Our DFT code, HSE06 single point with band energies (9 atoms, 54 k-points, bands at 5 k-points): 11 s on 16 vCPUs (AMD EPYC).", "Our DFT code, r²SCAN single point with independent-particle optics (9 atoms, 160 k-points, 80-point k-mesh for the optics, 60 bands, k·p interpolation between the k-points): 32 s on 4 vCPUs (AMD EPYC).", "Our DFT code, r²SCAN single point with independent-particle optics (9 atoms, 160 k-points, 1 k-point for the optics, 23 empty bands): 21 s on 4 vCPUs (AMD EPYC).", "Together these used 6.5 vCPU-minutes."]}}